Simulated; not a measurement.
{"formula": "RbEuI3", "space_group": "Cmcm", "property": "refractive index and optical absorption", "method": {"name": "r²SCAN+rVV10 by independent particles, moved to HSE06's gap, without excitons, local fields, phonons or spin–orbit coupling", "program": "dft", "known_error": "We have no test on magnets, and in our tests on 54 other crystals with direct gaps over 1.2 eV, it missed the refractive index measured below the gap by 3% on average."}, "notes": ["Spin–orbit coupling, which is left out, narrows the band gap by an estimated 0.30 eV, and may move the onsets by as much. A solar cell's efficiency could be far from this one.", "The onsets share the error of HSE06's gap. In our tests on three rock-salt chalcogenides of divalent europium, HSE06's gap was 1 to 1.5 eV narrower than the measured one, and we have no test on its other compounds.", "Coordinates of k are in the reciprocal axes of the conventional cell.", "The remaining notes are on the crystal's structure and ground state.", "r²SCAN can make the volume of a compound of divalent Eu 5% too small.", "r²SCAN puts europium's filled 4f states too high, so the real gap may be much wider than r²SCAN's.", "With spin–orbit coupling a gap in r²SCAN+rVV10 is usually too narrow, so it needn't be nearer the real one than the gap without.", "r²SCAN+rVV10 can choose the wrong magnetic order, or give one to a crystal that really has none."], "caution": "Some of these results are doubtful; see the notes after them.", "structure": {"cell": {"a": 4.7, "b": 15.343, "c": 12.032}, "sites": [["Rb", "4c", 0, 0.2507, 0.25], ["Eu", "4a", 0, 0, 0], ["I", "4c", 0, 0.9303, 0.25], ["I", "8f", 0, 0.3603, 0.5551]], "relaxed_in": "r²SCAN+rVV10", "starting_structure": "a calculated one, made by putting other elements into a structure from the Materials Project or the Crystallography Open Database and relaxing it with the learned potential PET-OMat"}, "values": {"refractive_index_at_long_wavelengths": 1.81, "electronic_permittivity": 3.28, "refractive_index_at_589_nm": 1.85, "refractive_index_at_589_nm_by_polarisation": {"along a": 1.87, "along b": 1.83, "along c": 1.85}, "birefringence_at_long_wavelengths": 0.026, "birefringence_at_589_nm": 0.038, "abbe_number": 24, "onset_of_direct_absorption_at_1_per_μm_eV": 3.21, "onset_above_band_gap_eV": 0.07, "onset_of_direct_absorption_at_10_per_μm_eV": 4.07, "direct_absorption_at_589_nm_per_μm": 0, "efficiency_of_an_ideal_solar_cell_0.5_μm_thick_by_direct_absorption_percent": 2.7}, "ground_state": {"method": "r²SCAN+rVV10", "program": "dft", "energy_above_hull_meV_per_atom": 0, "magnetic_order": "ferromagnetic", "kind_of_order_is_decided_in_this_method": false}, "notes_on_the_results": {"notes": ["Every transition is moved up by 2.08 eV, which makes the least direct gap 3.15 eV, as in HSE06. That is also its band gap, to within 0.02 eV.", "The transition across r²SCAN+rVV10's least direct gap, at the zone-boundary point k = (0, 1, 0), is weak: its Kane energy 2|p|²/m is 0.18 eV, as a mean over polarisations (0.49 along a, 0.02 along b and 0.02 along c). That is summed over the 6 transitions within about 0.03 eV of the lowest. No transition at that point up to 3.0 eV higher has a mean Kane energy of 1 eV.", "Some polarisation reaches 1 per μm at 3.17 eV, and at 3.82 eV all of them do, a spread of 0.65 eV. By axis, it is first reached at 3.17 eV along a, 3.31 eV along b and 3.82 eV along c.", "Up to 10 eV, the mean ε₂, smoothed by 0.1 eV, has peaks of 0.42 at 3.5 eV, 0.83 at 4.1 eV, 0.31 at 5.7 eV and 6.4 at 9.2 eV.", "Sunlight (AM1.5G) offers 1.2 mA/cm² above the band gap of 3.14 eV, of which a film 500 nm thick on a mirror, with no reflection at its front, absorbs 1.0. With only the radiative loss of a perfect absorber with that gap, a film's efficiency would be 2.7%. That is as uncertain as the absorption near the edge.", "The shift exceeds the gap that it corrects, so the strength of the absorption near the edge is uncertain. Where that absorption is strong, the index is uncertain too, even at long wavelengths. In a magnet one shift for all transitions is crude, and those within an ion's own shell, which colour many such crystals, are missing. If p, d or f levels of I form a band edge, spin–orbit coupling mixes them, which can brighten a weak or forbidden transition, though not one that parity forbids, and can shrink the spread between polarisations. r²SCAN+rVV10 misplaces the f levels of Eu, so the transitions from or to them are unreliable.", "The remaining notes are on the crystal's structure and ground state.", "The magnetic order is undecided, since the lowest states are too close to rank with confidence.", "The gap depends on the order: in r²SCAN+rVV10 and on the same k-points, another state, with opposed spins and no net moment, has a gap that is 0.12 eV wider."]}, "run_times": {"this_property": ["HSE06 single point with band energies (10 atoms, 24 k-points, bands at 3 k-points, spin-polarised): 77 s on 16 vCPUs (Intel Xeon).", "r²SCAN+rVV10 single point with independent-particle optics (10 atoms, 96 k-points, 180 bands, k·p interpolation between the k-points, spin-polarised): 91 s on 16 vCPUs (Intel Xeon).", "r²SCAN+rVV10 single point with independent-particle optics (10 atoms, 96 k-points, 1 k-point for the optics, 43 empty bands, spin-polarised): 49 s on 16 vCPUs (Intel Xeon).", "Together these used 58 vCPU-minutes."]}}